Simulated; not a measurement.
{"formula": "TiVCP", "space_group": "P-6m2", "property": "orbital make-up of the electronic states", "method": {"name": "r²SCAN, with Löwdin's projections of the states", "program": "our DFT code", "known_error": "In our tests on 61 crystals, our DFT code and VASP agreed within 0.05 eV on a centre and 1 point on a share nine times in ten, but another choice of orbitals often changes a share by 10 to 60% of itself, and typically moves a centre by 0.1 eV, or by 0.3 for an early metal's d and 0.7 for a metal's p."}, "notes": ["Our DFT code projects the states on free atoms' orbitals, made orthogonal by Löwdin's method, and our own script averages over energy, so counts and shares are approximate.", "A shell's centre is the mean energy of the middle 80% of its filled states, over all its element's atoms, and its marks are the means around their 10% and 90% points. Its count includes its share of the bonds, so a formally empty shell has one too.", "Energies are from the Fermi level, and states are counted down to −17 eV. A shell may have gaps between its marks, so its centre is a mean and needn't be a level. Weight in a distant band can pull a mark far out, and the centre too.", "Densities of states are of both spins, and are converged to about 5%, except beside narrow peaks and in dips. Those at the Fermi level are averaged over about 0.1 eV, so beside a steep edge they take in its tail.", "The rest of the states lies in shells that aren't named, such as most elements' outer s, or in no orbital, as between the atoms. Most metals' empty p shells aren't projected on, so their neighbours' counts and shares take in part of that weight."], "values": {"filled_shells": {"Ti 3d": {"electrons_per_atom": 2.9, "centre_eV": -2.92, "lower_mark_eV": null, "upper_mark_eV": -0.6}, "V 3d": {"electrons_per_atom": 3.9, "centre_eV": -2.79, "lower_mark_eV": -6.9, "upper_mark_eV": -0.5}, "C 2p": {"electrons_per_atom": 3.3, "centre_eV": -3.85, "lower_mark_eV": -5.6, "upper_mark_eV": -2.5}, "P 3p": {"electrons_per_atom": 3.7, "centre_eV": -3.83, "lower_mark_eV": -6.3, "upper_mark_eV": -1.3}}, "states_at_the_fermi_level_per_eV_per_atom": 0.33, "mean_states_per_eV_per_atom_in_ranges_from_the_fermi_level": {"−1.5 to 0 eV": 0.44, "−0.3 to 0 eV": 0.3, "0 to 0.3 eV": 0.29, "0 to 1.5 eV": 0.53}, "shares_at_the_fermi_level_percent": {"V 3d": 64, "Ti 3d": 26, "P 3p": 4, "C 2p": 3, "the rest": 3}, "states_at_the_fermi_level_per_eV_per_atom_of_its_element": {"Ti 3d": 0.34, "V 3d": 0.84, "C 2p": 0.036, "P 3p": 0.055}}, "structure": {"cell": {"a": 3.124, "c": 11.11}, "sites": [["Ti", "2g", 0, 0, 0.3455], ["V", "2h", "1/3", "2/3", 0.1445], ["C", "2i", "2/3", "1/3", 0.2419], ["P", "1a", 0, 0, 0], ["P", "1d", "1/3", "2/3", 0.5]], "relaxed_in": "r²SCAN", "starting_structure": "a calculated one from the Open Quantum Materials Database"}, "ground_state": {"method": "r²SCAN", "program": "our DFT code", "energy_above_hull_meV_per_atom": 0, "magnetic_order": "none"}, "notes_on_the_results": {"notes": ["Part of Ti 3d lies far down, among the s bands, which pull its lower mark down to −7.9 eV, so that isn't given as a value.", "Within 1.5 eV of the Fermi level the density of states, per eV and atom and averaged over about 0.1 eV, is highest (1.25) at the upper end of that range. Within 1.5 eV of the Fermi level it is lowest (0.27) at −0.10 eV."]}, "run_times": {"this_property": ["Our DFT code, r²SCAN single point with density of states (8 atoms, 676 k-points, 3,456-point k-mesh for the density of states): 34 s on 4 vCPUs (AMD EPYC)."]}}